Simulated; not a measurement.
{"formula": "Au2GaTa2Se4", "space_group": "P3m1", "property": "band gap", "method": {"name": "HSE06, without phonons or spin–orbit coupling", "program": "dft", "known_error": "In our tests HSE06 left no gap in two magnets that are measured to have one of about 1 eV or more."}, "notes": ["The calculation keeps the crystal's symmetry, so it could miss a gap that needs orbitals or charges to order, or atoms to pair.", "Spin–orbit coupling, which is left out, can open a gap in a partly filled 4d or 5d shell.", "An atomic sphere holds only a third to three quarters of a 4d or 5d ion's spin.", "The remaining notes are on the crystal's structure and ground state.", "The magnetic orders were compared without spin–orbit coupling, which is strong on Ta, and can change which is lowest."], "caution": "The crystal's structure or ground state is in some doubt; see the notes after the results.", "values": {"band_gap_eV": 0.0, "sizes_of_the_largest_moments_within_atomic_spheres_μB": {"Ta": 0.41}}, "structure": {"cell": {"a": 3.419, "c": 18.513}, "sites": [["Au", "1a", 0, 0, 0], ["Au", "1a", 0, 0, 0.1812], ["Ga", "1b", "1/3", "2/3", 0.0899], ["Ta", "1a", 0, 0, 0.7612], ["Ta", "1b", "1/3", "2/3", 0.4122], ["Se", "1a", 0, 0, 0.3223], ["Se", "1a", 0, 0, 0.5016], ["Se", "1b", "1/3", "2/3", 0.671], ["Se", "1b", "1/3", "2/3", 0.8524]], "relaxed_in": "r²SCAN+rVV10", "starting_structure": "a calculated one from the Alexandria database"}, "ground_state": {"method": "r²SCAN+rVV10", "program": "dft", "energy_above_hull_meV_per_atom": 99, "band_gap_eV": 0.0, "band_gap_with_spin_orbit_eV": 0.0, "magnetic_order": "antiferromagnetic", "kind_of_order_is_decided_in_this_method": false}, "notes_on_the_results": {"notes": ["The remaining notes are on the crystal's structure and ground state.", "The magnetic order is undecided, since the lowest states are too close to rank with confidence. DFT often gives a metal weak moments that the real one lacks, so this one's may not be real.", "Spin–orbit coupling takes the ground state's largest spin moment from 0.34 to 0.23 μB."]}, "run_times": {"this_property": ["HSE06 single point with band energies, 2 runs (18 atoms, 64 k-points, bands at 10 k-points, spin-polarised): 3.6 to 7.4 min each on 32 vCPUs (AMD EPYC).", "PBEsol+U single point, 6 runs (18 atoms, 25 k-points, spin-polarised): 18 to 47 s each on 4 vCPUs (AMD EPYC), summing to 3.2 min.", "PBEsol+U search for the lowest filling of the orbitals (18 atoms, 25 k-points, spin-polarised, light settings): 6.0 min on 4 vCPUs (AMD EPYC).", "Together these used 6.5 vCPU-hours."]}}